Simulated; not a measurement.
{"formula": "NaAg2ZnF6", "space_group": "P2_1/c", "property": "Bader charges", "method": {"name": "r²SCAN, with Bader's analysis of the density", "program": "our DFT code", "known_error": "In our tests on over 100 crystals, our DFT code's and VASP's mean charges of an element differed by 0.01 e in the median, and by about 0.3 e at most, in perchlorates, where our DFT code's match a calculation with all the electrons."}, "notes": ["Sites are numbered by element in the order of the structure's list, and are given only where an element's atoms differ by 0.05 e or more.", "A Bader charge is not an oxidation state: in a salt it's usually smaller, and in an alloy it also counts how the atoms share the space.", "Our own script averages the atoms' charges, and gives any maximum of the density on a bond between two like atoms of a non-metal or metalloid to those atoms.", "Electrons between the atoms, as in an electride, count as an atom's unless the density has a maximum there.", "The remaining notes are on the crystal's structure and ground state.", "Without a U, r²SCAN can turn an insulating oxide or halide with moments into a metal.", "r²SCAN can give a metal moments that are too large, or that the real one lacks, and can choose the wrong order."], "caution": "The crystal's structure or ground state is in some doubt; see the notes after the results.", "values": {"mean_charges_e": {"Na": 0.9, "Ag": 1.04, "Zn": 1.51, "F": -0.75}, "charges_of_unlike_sites_e": {"F1": -0.77, "F2": -0.76, "F3": -0.72}, "mean_basin_volumes_Å3": {"Na": 7.8, "Ag": 16.5, "Zn": 8.5, "F": 13.3}}, "structure": {"cell": {"a": 5.466, "b": 5.842, "c": 9.684, "beta": 123.4}, "sites": [["Na", "2a", 0, 0, 0], ["Ag", "4e", 0.2086, 0.0776, 0.7313], ["Zn", "2d", 0.5, 0, 0.5], ["F", "4e", 0.1503, 0.1881, 0.4381], ["F", "4e", 0.2326, 0.7245, 0.4115], ["F", "4e", 0.4172, 0.0801, 0.2655]], "relaxed_in": "r²SCAN", "starting_structure": "a calculated one from the Alexandria database"}, "ground_state": {"method": "r²SCAN", "program": "our DFT code", "energy_above_hull_meV_per_atom": 28, "magnetic_order": "ferromagnetic", "kind_of_order_is_decided_in_this_method": false}, "notes_on_the_results": {"notes": ["The remaining notes are on the crystal's structure and ground state.", "The magnetic order is undecided, since the lowest states are too close to rank with confidence."]}, "run_times": {"this_property": ["Our DFT code, r²SCAN single point with Bader charges (20 atoms, 360 k-points, spin-polarised): 1.7 min on 16 vCPUs (Intel Xeon)."]}}